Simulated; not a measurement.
{"formula": "C12H10MnN2O6", "space_group": "C2/c", "property": "relaxed structure and formation energy", "method": {"name": "r²SCAN+rVV10", "program": "dft", "known_error": "On molecular and organic crystals with hydrogen in our tests, none with a Hubbard U, it put 14 formation energies 0.1 eV per atom below their measured enthalpies, and made volumes 5% too small, on average. Its competing phases and elements may have used one too. Put on one zero, their energies agreed within 0.13 meV per atom in nine of ten, but about one magnetic run in fifty ended in another state."}, "notes": ["The hull is built from a list of measured and predicted phases of these elements, in the same method. Most of those were relaxed by a learned potential and then loosely by DFT, which in a few left the potential's cell as it was.", "In our tests the cohesive energies of 22 transition metals missed by 0.4 eV per atom on average, and a compound carries its elements' errors in proportion.", "The formation energy leaves out zero-point energy, which matters with so much hydrogen.", "An organic compound can lie far above the hull and still keep, since its bonds change only over high barriers.", "The groups are judged by their atoms' distances, and leave out bonds to metals.", "A label such as H1 counts that element's sites, in the structure's order.", "The formation energy is relative to N₂ molecules, H₂ molecules, antiferromagnetic δ-Mn (lower in r²SCAN+rVV10 than its usual form), graphite and O₂ molecules.", "Our list of phases has no other structure of this formula, so none was compared.", "Its gap is called direct or indirect in the zone of the magnetic cell, which is twice as large as the crystal's primitive cell and folds its bands.", "Without a U, the gap in r²SCAN+rVV10 of a compound with moments on an open d shell can be several times too narrow.", "r²SCAN+rVV10 can choose the wrong magnetic order, or give one to a crystal that really has none."], "values": {"formation_energy_eV_per_atom": -0.495, "energy_above_hull_meV_per_atom": 186, "cohesive_energy_eV_per_atom": 5.21, "band_gap_eV": 1.45, "gap_is_direct": true, "least_direct_gap_eV": 1.45, "density_g_per_cm3": 1.96, "volume_Å3_per_atom": 9.09, "magnetic_order": "antiferromagnetic", "kind_of_order_is_decided_in_this_method": true, "net_moment_μB_per_formula_unit": 0.0, "covalent_groups_of_non_metals_per_formula_unit": {"C12H6N2O4": 1, "H2O": 2}, "dimensions_of_bonding": 1, "is_polar": false, "nearest_neighbours_Å": {"H–O": 0.98, "H–C": 1.08, "C–O": 1.26, "N–C": 1.33, "C–C": 1.38, "Mn–O": 2.13}, "neighbours": {"N": "2 C at 1.33 and 1.35 Å (121° apart) and 1 Mn at 2.20 Å", "H1, H2 and H4": "1 C at 1.08 to 1.09 Å", "H3 and H5": "1 O at 0.98 Å, facing 1 O at 1.72 to 1.74 Å (O–H···O 153 to 163°)", "Mn": "4 O (2 at 2.13 and 2 at 2.20 Å) and 2 N at 2.20 Å [MnO₄N₂ octahedron, angles 74 to 105°]", "C1": "2 O at 1.26 Å (126° apart) and 1 C at 1.50 Å", "C2": "1 N at 1.35 Å and 2 C at 1.40 and 1.48 Å", "C3": "3 C (1 at 1.39, 1 at 1.40 and 1 at 1.50 Å)", "C4 and C6": "1 H at 1.08 Å and 2 C at 1.38 to 1.39 Å (C–C–C 118 to 120°)", "C5": "1 H at 1.09 Å, 1 N at 1.33 Å and 1 C at 1.38 Å (N–C–C 122°)", "O1": "1 C at 1.26 Å and 1 Mn at 2.13 Å (C–O–Mn 120°)", "O2": "1 C at 1.26 Å", "O3": "2 H at 0.98 Å (111° apart) and 1 Mn at 2.20 Å"}, "lowest_mixture_of_other_formulas": [{"formula": "C", "share_of_atoms": 0.347}, {"formula": "(NH4)4(CO3)(HCO3)2·H2O", "space_group": "Fmm2", "share_of_atoms": 0.298, "formation_energy_eV_per_atom": -0.915, "structure_is_from": "the Materials Project"}, {"formula": "(NH4)2CO3·H2O", "space_group": "Pnma", "share_of_atoms": 0.137, "formation_energy_eV_per_atom": -0.855, "structure_is_from": "OQMD"}, {"formula": "MnO(OH)", "space_group": "P2_1/c", "share_of_atoms": 0.129, "formation_energy_eV_per_atom": -1.754, "structure_is_from": "the Materials Project"}, {"formula": "NH4CH2O2N", "space_group": "Ibam", "share_of_atoms": 0.089, "formation_energy_eV_per_atom": -0.731, "structure_is_from": "the Materials Project"}], "energy_above_that_mixture_meV_per_atom": 186}, "structure": {"cell": {"a": 11.337, "b": 7.966, "c": 12.618, "beta": 98.48}, "sites": [["N", "8f", 0.0718, 0.0755, 0.3421], ["H", "8f", 0.1211, 0.3045, 0.0292], ["H", "8f", 0.1601, 0.2188, 0.4637], ["H", "8f", 0.1933, 0.4396, 0.2033], ["H", "8f", 0.2127, 0.028, 0.0865], ["H", "8f", 0.2553, 0.2737, 0.2619], ["Mn", "4e", 0, 0.2964, 0.25], ["C", "8f", 0.0282, 0.3751, 0.6451], ["C", "8f", 0.0292, 0.0756, 0.8066], ["C", "8f", 0.0406, 0.2146, 0.8757], ["C", "8f", 0.1098, 0.1975, 0.9759], ["C", "8f", 0.1327, 0.0919, 0.4403], ["C", "8f", 0.1585, 0.0433, 0.0088], ["O", "8f", 0.0293, 0.4887, 0.3686], ["O", "8f", 0.1392, 0.3621, 0.6712], ["O", "8f", 0.1843, 0.319, 0.2174]], "relaxed_in": "r²SCAN+rVV10", "before_relaxation": {"source": "a measured one from the Crystallography Open Database", "space_group": "C2/c", "cell": {"a": 11.617, "b": 8.03, "c": 12.961, "beta": 100.17}, "sites": [["N", "8f", 0.0712, 0.0722, 0.3417], ["H", "8f", 0.113, 0.275, 0.017], ["H", "8f", 0.161, 0.2, 0.461], ["H", "8f", 0.193, 0.42, 0.208], ["H", "8f", 0.205, 0.028, 0.074], ["H", "8f", 0.238, 0.283, 0.256], ["Mn", "4e", 0, 0.2976, 0.25], ["C", "8f", 0.028, 0.3756, 0.6471], ["C", "8f", 0.0288, 0.078, 0.8067], ["C", "8f", 0.0393, 0.214, 0.8741], ["C", "8f", 0.1071, 0.1967, 0.9734], ["C", "8f", 0.1323, 0.0874, 0.4394], ["C", "8f", 0.1558, 0.0451, 0.0066], ["O", "8f", 0.0304, 0.491, 0.3671], ["O", "8f", 0.1356, 0.3636, 0.674], ["O", "8f", 0.1814, 0.3155, 0.221]]}}, "measured": ["Measured at an unlisted temperature: a = 11.617 Å, b = 8.030 Å, c = 12.961 Å and β = 100.17° (Acta Crystallographica E, 2003; COD 2202035). The relaxed volume is 5.3% smaller. In the measured cell, the relaxed fractional coordinates put every atom but H within 0.07 Å of its measured place, and every H within 0.30 Å. A measured place of H is often rough, above all where it was found with X-rays, which hardly see H and put it too near the atom that it is bonded to."], "notes_on_the_results": {"notes": ["DFT reaches this structure both by itself and after a learned potential has taken the relaxation's first steps. No distortion of lower symmetry was looked for, except any that an order of spins or orbitals brings, so the crystal may be unstable against one.", "Its volume ends 5% smaller than in the measured structure from which it began. The calculation leaves out thermal and zero-point expansion.", "The strongest bonds, judged by their lengths, form chains, and the shortest contact between those is H–O at 1.74 Å. Between atoms other than H it is O–O at 2.69 Å."]}, "run_times": {"relaxation_and_ground_state": ["The learned potential PET-OMat, first guess at the structure, which DFT may not use (62 atoms): 40 s on 4 vCPUs (Intel Xeon).", "r²SCAN+rVV10 single point, 14 runs (spin-polarised): from 10 s (62 atoms, 16 k-points, light settings) to 27 s (62 atoms, 18 k-points) on 16 vCPUs, summing to 3.8 min.", "r²SCAN+rVV10 relaxation, 6 runs (spin-polarised): from 18 s (62 atoms, 18 k-points, 2 steps) to 3.8 min (124 atoms, 50 k-points, 2 steps) on 16 vCPUs (AMD EPYC), summing to 7.0 min.", "r²SCAN+rVV10 single point with band energies, 2 runs (124 atoms, 50 k-points, spin-polarised): 2.9 min (bands at 38 k-points) and 3.0 min (bands at 30 k-points) on 16 vCPUs (AMD EPYC).", "Together these used 4.5 vCPU-hours."]}}